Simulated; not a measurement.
{"material": "amorphous SiO₂/largely crystalline HfO₂ with an oxide layer of 75% Dy and 25% Ge", "family": "dipole layers between amorphous silica and largely crystalline hafnia", "design": {"dopant": "Ge", "codopant": "Dy", "share": 75}, "added_cations_1e14_per_cm2": {"Dy": 5.44, "Ge": 1.81}, "method": "Learned potentials made this structure. NEP89 quenched the two films, and PET-MAD relaxed them, and then, with every mass set to 25 u, melted the middle of the stack at 5000 K, held it at 3200 K for 4.5 ps, cooled it to 1400 K in 9 ps and then to 100 K, and relaxed it. r²SCAN in our DFT code at 500 eV (PAW, Γ point, dipole correction) then relaxed it for up to 12 steps, towards 0.12 eV/Å. Atoms tagged 0 stayed where the potentials put them, and those tagged 2 moved as one body. The undoped stacks' and crystalline oxides' values were calculated beforehand in our DFT code, with the same PAW files. A threshold shift is the vacuum step of a blank, which is the same stack with a layer of HfO₂, less this stack's. The learned potential is poor for open 4f shells, so it melted Y in place of Dy, and only the DFT relaxation tells the two apart. There Dy is trivalent, with its 4f electrons held in the core, so their levels are left out of the gap.", "check_against_measurements": "This method missed its check: for six elements, differences between mean shifts were 0.32 V off, where 0.25 was allowed and predicting no change gives 0.44. That supports a large change's direction, and not its size. The other quantities are unchecked. Measured with Dy alone, in other stacks: about −0.25 V from a 1 nm cap, of which an unknown share reached the interface (Van Elshocht et al., Journal of Vacuum Science and Technology B 27, 209, 2009). No measured shift was compared for Ge.", "limits": "There is no silicon channel, gate metal or fixed charge, and the layer was put at the interface by hand. The potentials have no explicit long-range electrostatics. PET-MAD's energies favour large dipoles more than r²SCAN's do, so it probably exaggerates differences between layers. The slab's free faces can set its gap. The melt's height is fixed by an assumed volume for each oxide, which the added thickness mostly repeats.", "note": "This is one small glass. Its step scatters from glass to glass by 0.6 to 1.2 V, depending on the layer, so only the mean of many is a prediction. A state's shares are as our DFT code divides it among the atoms, and another division would give other shares.", "caution": "Some of these results are doubtful; see the notes after them.", "zero_of_the_shifts": "The blank only adds HfO₂ to HfO₂, which should shift nothing, yet its vacuum step lies 0.26 ± 0.05 V from that of the stack with no layer, for an unknown cause. So the zero of these shifts is unsure by about that much, and those from the blank were mostly more negative than the measured ones.", "threshold_shift_of_all_cells_V": {"mean": -0.312, "standard_error": 0.073, "cells": 125, "mean_from_the_stack_with_no_layer": -0.043}, "r2SCAN": {"vacuum_step_hafnia_less_silica_eV": -2.593, "slab_gap_eV": 3.105, "highest_filled_state_shares": {"O": 0.95, "Si": 0.04, "Hf": 0.0, "Dy": 0.01, "Ge": 0.0}, "lowest_empty_state_shares": {"O": 0.4, "Si": 0.0, "Hf": 0.59, "Dy": 0.01, "Ge": 0.0}, "threshold_shift_V": 1.303, "largest_force_left_eV_per_angstrom": 0.11, "dopants": {"Dy": {"effective_coordination_number": 5.14, "oxygen_bond_angstrom": 2.248, "share_of_its_oxygens_on_Si": 0.5, "share_of_its_oxygens_on_Hf": 0.5}, "Ge": {"effective_coordination_number": 3.89, "oxygen_bond_angstrom": 1.754, "share_of_its_oxygens_on_Si": 0.25, "share_of_its_oxygens_on_Hf": 0.5}}, "Si_O_Si_bridges": 40, "oxygens_on_one_Si": 16, "O_O_bonds": 0}, "structure_from_the_learned_potentials": {"cell_angstrom": [10.5, 10.5, 29.0], "elements": "O Si O Si O O O Si Si Si Si O O O O O O O Si O O O O O O O O Si Si O O O Si Si Si Si O O O O O Si O Si Si O O Si O O O Si Si Si O O Si O O O O O O O O O O Si Si O O Si O O O Hf Hf O O O O Hf Hf O O Hf O O O Hf Hf O Hf O O O O O O Hf Hf Hf O Hf Hf O O O O O O O O O Hf Hf Hf O O O O Hf Hf O O O Hf O O Hf O Hf Hf O Hf O O O O Hf O O O O O O O O Dy O Ge O O Dy O Dy O Dy O O O Dy Dy O Ge", "tags": "000111001000100001110011001000101100001100001110000111111100111110111110122111221122221221111121112222111211111111122221222222111121212122122222111111111111111111111", "positions_angstrom": [[5.39, 8.342, 5.647], [2.246, 3.444, 5.731], [2.34, 6.485, 7.715], [2.583, 9.626, 12.896], [9.069, 5.253, 10.493], [9.714, 8.298, 15.585], [1.194, 2.421, 5.013], [0.856, 8.887, 6.229], [7.803, 4.456, 9.897], [4.861, 2.137, 6.345], [2.404, 6.354, 6.086], [0.125, 1.775, 7.338], [9.705, 9.525, 10.187], [1.341, 10.381, 5.792], [5.27, 7.155, 7.962], [6.27, 3.005, 6.357], [5.158, 4.375, 8.206], [3.368, 3.864, 9.863], [2.118, 3.339, 10.799], [4.44, 6.263, 11.399], [3.773, 2.955, 5.438], [7.704, 4.504, 8.241], [6.579, 6.601, 13.142], [2.887, 8.793, 17.272], [3.962, 6.274, 5.717], [1.108, 8.76, 7.827], [2.611, 7.786, 9.913], [6.443, 4.4, 7.21], [5.823, 9.786, 6.26], [7.312, 9.922, 5.672], [7.34, 0.317, 9.983], [1.628, 7.661, 5.491], [5.77, 5.61, 12.078], [6.876, 1.729, 10.59], [0.986, 2.712, 8.318], [5.941, 8.342, 8.818], [6.418, 5.698, 6.218], [5.719, 9.681, 7.889], [2.185, 9.242, 14.482], [9.944, 1.113, 11.84], [4.353, 1.982, 7.896], [0.433, 1.247, 5.835], [5.031, 0.62, 5.787], [8.786, 10.09, 6.224], [10.19, 10.041, 11.686], [5.121, 8.47, 10.196], [3.468, 8.4, 12.314], [1.553, 7.498, 8.728], [9.752, 8.802, 5.961], [9.444, 0.815, 5.372], [1.853, 4.984, 5.396], [2.902, 5.069, 16.198], [0.086, 5.165, 9.958], [3.876, 7.709, 10.936], [9.166, 9.358, 12.778], [2.615, 2.861, 12.198], [5.993, 0.097, 15.233], [5.379, 2.314, 10.189], [0.121, 3.906, 8.965], [8.699, 10.322, 7.84], [7.537, 8.334, 9.14], [6.577, 5.07, 10.759], [5.361, 4.408, 13.109], [0.331, 6.64, 9.335], [1.592, 2.142, 9.725], [2.088, 3.343, 7.33], [1.483, 4.28, 16.46], [8.37, 9.748, 9.311], [4.516, 3.139, 9.037], [7.939, 2.868, 10.194], [6.69, 1.582, 12.177], [5.295, 6.881, 6.36], [8.565, 9.55, 17.845], [7.711, 0.533, 23.983], [7.382, 9.283, 22.169], [7.276, 7.385, 17.975], [7.177, 0.525, 18.582], [0.769, 7.657, 20.295], [10.151, 0.538, 23.932], [4.854, 9.289, 21.973], [5.391, 1.538, 14.718], [1.894, 4.086, 18.695], [1.02, 4.032, 22.458], [2.46, 4.031, 23.985], [4.901, 7.537, 23.932], [8.856, 5.783, 23.558], [8.462, 2.316, 18.11], [7.71, 4.032, 23.987], [2.133, 2.282, 22.17], [9.793, 2.276, 19.882], [1.908, 7.455, 18.502], [3.457, 7.578, 19.744], [7.162, 4.056, 18.477], [5.999, 0.499, 20.327], [2.461, 0.532, 23.984], [5.959, 4.098, 20.248], [8.453, 5.618, 18.114], [0.7, 0.494, 20.233], [7.383, 2.284, 22.171], [3.605, 5.782, 23.559], [3.606, 9.281, 23.558], [6.27, 4.034, 22.46], [0.674, 5.83, 18.485], [9.694, 5.79, 19.843], [9.85, 9.304, 19.887], [2.133, 9.283, 22.17], [6.125, 9.144, 18.445], [0.163, 0.599, 16.482], [8.666, 4.005, 20.044], [0.686, 4.04, 20.357], [6.316, 0.652, 16.728], [3.408, 4.148, 20.105], [3.318, 2.582, 18.161], [3.113, 5.645, 17.851], [4.45, 2.279, 19.922], [1.019, 0.533, 22.459], [8.856, 2.283, 23.56], [10.151, 4.038, 23.929], [10.105, 2.29, 21.974], [8.692, 7.61, 19.681], [7.711, 7.532, 23.984], [1.02, 7.533, 22.456], [8.856, 9.282, 23.559], [2.46, 7.531, 23.982], [10.104, 9.292, 21.973], [10.104, 5.792, 21.973], [4.784, 9.22, 19.913], [3.558, 0.378, 19.668], [8.668, 0.51, 20.018], [4.676, 5.82, 19.876], [2.133, 5.781, 22.17], [4.892, 2.346, 16.597], [6.27, 7.533, 22.458], [5.914, 7.471, 20.41], [6.27, 0.532, 22.458], [5.855, 2.247, 18.511], [7.383, 5.782, 22.172], [10.152, 7.538, 23.929], [5.913, 5.893, 18.306], [3.606, 2.282, 23.56], [4.855, 2.288, 21.976], [4.9, 4.037, 23.931], [4.901, 0.534, 23.93], [4.854, 5.791, 21.975], [3.928, 3.874, 15.736], [9.01, 2.67, 14.692], [7.333, 10.098, 14.535], [3.517, 0.396, 12.93], [1.962, 0.621, 18.142], [0.662, 2.463, 18.381], [3.324, 9.58, 15.739], [0.532, 9.048, 18.156], [1.182, 4.679, 11.036], [5.595, 5.529, 15.085], [3.356, 0.739, 16.386], [10.072, 2.791, 16.361], [1.219, 9.617, 12.011], [8.047, 8.079, 14.126], [6.379, 3.841, 16.574], [4.983, 9.321, 15.238], [3.484, 6.284, 15.356], [4.546, 2.236, 12.721], [8.483, 1.17, 13.343], [7.035, 7.165, 16.04], [9.956, 9.529, 16.702]]}, "structure_after_r2SCAN": {"cell_angstrom": [10.5, 10.5, 29.0], "elements": "O Si O Si O O O Si Si Si Si O O O O O O O Si O O O O O O O O Si Si O O O Si Si Si Si O O O O O Si O Si Si O O Si O O O Si Si Si O O Si O O O O O O O O O O Si Si O O Si O O O Hf Hf O O O O Hf Hf O O Hf O O O Hf Hf O Hf O O O O O O Hf Hf Hf O Hf Hf O O O O O O O O O Hf Hf Hf O O O O Hf Hf O O O Hf O O Hf O Hf Hf O Hf O O O O Hf O O O O O O O O Dy O Ge O O Dy O Dy O Dy O O O Dy Dy O Ge", "tags": "000111001000100001110011001000101100001100001110000111111100111110111110122111221122221221111121112222111211111111122221222222111121212122122222111111111111111111111", "positions_angstrom": [[5.39, 8.342, 5.647], [2.246, 3.444, 5.731], [2.34, 6.485, 7.715], [2.547, 9.47, 12.803], [9.079, 5.212, 10.496], [9.508, 8.141, 15.568], [1.194, 2.421, 5.013], [0.856, 8.887, 6.229], [7.842, 4.384, 9.881], [4.861, 2.137, 6.345], [2.404, 6.354, 6.086], [0.125, 1.775, 7.338], [9.711, 9.424, 10.142], [1.341, 10.381, 5.792], [5.27, 7.155, 7.962], [6.27, 3.005, 6.357], [5.158, 4.375, 8.206], [3.418, 3.77, 9.942], [2.107, 3.285, 10.819], [4.455, 6.167, 11.247], [3.773, 2.955, 5.438], [7.704, 4.504, 8.241], [6.475, 6.442, 13.11], [2.631, 8.691, 17.208], [3.962, 6.274, 5.717], [1.108, 8.76, 7.827], [2.642, 7.805, 9.876], [6.443, 4.4, 7.21], [5.823, 9.786, 6.26], [7.312, 9.922, 5.672], [7.365, 0.237, 10.009], [1.628, 7.661, 5.491], [5.703, 5.466, 12.017], [6.938, 1.683, 10.554], [0.986, 2.712, 8.318], [5.941, 8.342, 8.818], [6.418, 5.698, 6.218], [5.719, 9.681, 7.889], [2.069, 9.189, 14.385], [9.946, 0.942, 11.878], [4.353, 1.982, 7.896], [0.433, 1.247, 5.835], [5.031, 0.62, 5.787], [8.786, 10.09, 6.224], [10.164, 9.874, 11.66], [5.147, 8.455, 10.221], [3.446, 8.204, 12.325], [1.553, 7.498, 8.728], [9.752, 8.802, 5.961], [9.444, 0.815, 5.372], [1.853, 4.984, 5.396], [2.696, 4.97, 16.159], [0.105, 5.154, 9.968], [3.894, 7.643, 10.893], [9.12, 9.167, 12.721], [2.535, 2.779, 12.232], [5.821, -0.028, 15.124], [5.448, 2.263, 10.142], [0.121, 3.906, 8.965], [8.699, 10.322, 7.84], [7.54, 8.288, 9.103], [6.6, 4.9, 10.784], [5.191, 4.298, 13.042], [0.352, 6.636, 9.374], [1.571, 2.128, 9.724], [2.088, 3.343, 7.33], [1.265, 4.198, 16.407], [8.38, 9.69, 9.282], [4.549, 3.118, 9.036], [8.024, 2.788, 10.123], [6.73, 1.572, 12.143], [5.295, 6.881, 6.36], [8.307, 9.437, 17.774], [7.34, 0.427, 23.9], [7.012, 9.177, 22.086], [6.998, 7.276, 17.882], [6.887, 0.407, 18.499], [0.449, 7.554, 20.214], [9.781, 0.432, 23.849], [4.483, 9.183, 21.89], [5.172, 1.399, 14.619], [1.616, 3.977, 18.63], [0.649, 3.927, 22.375], [2.089, 3.926, 23.902], [4.53, 7.431, 23.848], [8.486, 5.677, 23.475], [8.211, 2.221, 18.038], [7.34, 3.927, 23.904], [1.762, 2.177, 22.088], [9.494, 2.168, 19.784], [1.611, 7.361, 18.424], [3.139, 7.479, 19.672], [6.882, 3.952, 18.394], [5.678, 0.392, 20.246], [2.09, 0.426, 23.901], [5.626, 3.973, 20.148], [8.183, 5.51, 18.026], [0.376, 0.392, 20.161], [7.012, 2.178, 22.088], [3.234, 5.676, 23.476], [3.235, 9.175, 23.475], [5.899, 3.928, 22.377], [0.4, 5.728, 18.408], [9.396, 5.683, 19.749], [9.543, 9.204, 19.8], [1.762, 9.177, 22.087], [5.838, 9.046, 18.367], [-0.126, 0.507, 16.376], [8.35, 3.903, 19.972], [0.358, 3.938, 20.27], [6.178, 0.559, 16.601], [3.089, 4.04, 20.053], [3.05, 2.476, 18.086], [2.876, 5.538, 17.823], [4.164, 2.174, 19.82], [0.648, 0.427, 22.376], [8.486, 2.177, 23.477], [9.781, 3.932, 23.846], [9.735, 2.184, 21.891], [8.392, 7.503, 19.603], [7.34, 7.427, 23.901], [0.65, 7.427, 22.373], [8.485, 9.177, 23.476], [2.09, 7.425, 23.9], [9.734, 9.186, 21.89], [9.733, 5.686, 21.89], [4.472, 9.114, 19.821], [3.249, 0.27, 19.584], [8.353, 0.404, 19.941], [4.356, 5.714, 19.77], [1.762, 5.676, 22.087], [4.673, 2.222, 16.488], [5.899, 7.427, 22.376], [5.575, 7.364, 20.331], [5.899, 0.426, 22.375], [5.589, 2.116, 18.413], [7.012, 5.676, 22.089], [9.781, 7.432, 23.846], [5.642, 5.79, 18.234], [3.235, 2.176, 23.477], [4.484, 2.183, 21.893], [4.53, 3.931, 23.848], [4.53, 0.428, 23.848], [4.483, 5.686, 21.892], [3.715, 3.774, 15.696], [8.732, 2.56, 14.648], [7.136, 9.932, 14.401], [3.492, 0.233, 12.736], [1.695, 0.524, 18.046], [0.404, 2.344, 18.317], [3.149, 9.463, 15.698], [0.273, 8.978, 18.089], [1.2, 4.65, 11.041], [5.396, 5.414, 15.012], [3.168, 0.621, 16.348], [9.834, 2.715, 16.277], [1.189, 9.416, 11.925], [7.921, 7.924, 14.027], [6.155, 3.731, 16.488], [4.81, 9.202, 15.222], [3.299, 6.186, 15.333], [4.503, 2.091, 12.566], [8.432, 0.985, 13.323], [6.808, 7.044, 15.963], [9.697, 9.428, 16.632]]}, "notes_on_the_results": {"known_limit": "Where our DFT code holds a lanthanide's 4f shell in the core, it uses pslibrary's PAW files with an added f projector. That projector was set by agreement with VASP, so a repeat in VASP isn't wholly independent. "}, "run_times": ["melt and quench of 2 cells with the learned potential PET-MAD, 64 runs (165 atoms): 2,456 to 5,057 s each on 4 vCPUs (AMD EPYC, Intel Xeon).", "r²SCAN relaxation in our DFT code, 128 runs (165 atoms): 150 to 1,393 s each on 16 vCPUs (AMD EPYC, Intel Xeon).", "HSE06 single point in our DFT code, 3 runs (165 atoms): 461 to 1,679 s each on 16 vCPUs (AMD EPYC, Intel Xeon)."]}